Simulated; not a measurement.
{"material": "Nb on Cd₂SeTe(001)", "family": "semiconductors under one contact", "design": {"semiconductor": "Cd2SeTe", "face": "(001)", "contact": "Nb"}, "name": "Nb on Cd₂SeTe(001)", "semiconductor": "Cd2SeTe", "semiconductor_face": "(001)", "contact": "Nb", "contact_structure": "bcc", "contact_space_group": "Im-3m", "spin": "none, so any magnetic order is left out", "terminating_element": null, "segregated_element": null, "method": "Periodic cells of alternating semiconductor and contact, each with two interfaces and its own orientation of the contact, which takes the strain. The learned potential PET-MAD chose each cell's endings and arrangement. Our DFT code then relaxed all but the semiconductor's middle in r²SCAN (PAW, 480 eV). A barrier joins r²SCAN's Fermi level to the bulk's HSE06 band edges through the electrostatic potential in that middle, with spin–orbit coupling in the valence edge. It and the interface energy are means of the cell's two interfaces. The interface energy is against the bulk semiconductor and the strained contact, whose strain energy is the learned potential's, at the chemical potentials given, which are in the middle of any range that is left free, and against the pure element for any added atoms. That with no reservoir has each cell at the potentials that favour it least, of those that the two crystals allow with the difference between the two mixed elements held as given. A relaxation has settled once its forces are under 0.12 eV/Å and the next step promises under 0.03 eV, or once they are under 0.35 eV/Å and two steps have gained under 0.03 eV.", "check_against_measurements": {"summary": "The calculated electron barriers were compared with 84 published values, for cleanly laid metals and a few silicides on 16 semiconductors, and their difference between two semiconductors under one contact was 0.42 eV off (root mean square), or 0.38 eV without two partly finished cases. Diamond, SiC, GaN and ZnO were then set aside, as their barriers had been 0.6 to 1.2 eV off in separate checks of changing the contact, and on the other eleven it was 0.30 eV off, against 0.58 eV for predicting none, with barriers that were 0.16 eV too low on average, and nearly 0.4 eV on ZnS, ZnTe and CdTe. The difference between two contacts on one III–V crystal was worse than predicting none, and so was that between two nitrides or other such compounds on Si or Ge. On Ge, counting a later comparison, six of the seven contacts that were calculated under 0.35 eV measure 0.49 to 0.60. The ordered alloys, InAs, GaSb, AlSb, AlP, BP, BAs, BeTe, CdSe, the polar faces of CdS, compound contacts on any of these but Si and Ge, hole barriers, interface energies and the effect of changing the face are unchecked.", "properties": {"electron barrier": {"bar": "missed, with an error in a change of 0.42 eV, against a bar of 0.40 and 1.50 for predicting no change, once two partly finished cases are counted", "least_change_taken_as_resolved": "0.45 eV"}}, "failed": {"a barrier's change between two contacts on one III–V crystal": "an error in a change of 0.22 eV, against a bar of 0.40 and 0.17 for predicting no change", "a barrier's change between two nitrides or other such compounds on Si or Ge": "an error in a change of 0.36 eV, against a bar of 0.40 and 0.26 for predicting no change"}}, "notes": ["every interface is clean and at 0 K; the search lets the outer 3 to 4 Å of each crystal mix, which for a reactive metal can take up most or all of the contact, as that may be only 11 Å thick", "the search is short and can miss the lowest arrangement, and the barriers have no image lowering or band bending", "the k-mesh is shifted to leave out the zone's centre, so states at a band's very edge aren't sampled; a negative barrier means that the Fermi level lies in the band, and its size is rough", "VASP supplied the band edges' small steps from the k-mesh to the true extrema, and the spin–orbit shift", "the two mixed elements' chemical potentials differ as the energies of formation of CdSe and CdTe do, or as nearly as the contact allows", "Cd₂SeTe is an ordered crystal, which stands for the alloy with equal parts", "a parent compound's calculated gap is 0.2 to 0.4 eV too narrow, so this crystal's is probably narrower than the real alloy's"], "caution": "Some of these results are doubtful; see the notes after them.", "electron_barrier_eV": 0.02, "hole_barrier_eV": 1.08, "hse06_band_gap_eV": 1.1, "interface_energy_J_per_m2": 0.19, "interface_energy_with_no_reservoir_J_per_m2": 0.61, "values_are": "means over the cells", "cells_without_a_result": 0, "barrier_standard_error_eV": 0.13, "barrier_standard_error_is": "from the difference between a cell's two interfaces", "chemical_potentials_against_the_elements_eV": {"Cd": -0.55, "Se": -0.95, "Te": -0.55, "Nb": 0.0}, "cells": [{"contact_face": "(100)", "contact_strains_percent": [1.6, 1.6], "area_angstrom2": 101.3, "formula": "Cd40Nb71Se26Te22", "electron_barrier_eV": -0.01, "hole_barrier_eV": 1.11, "interface_energy_J_per_m2": 0.05, "rough_electron_barriers_at_the_semiconductors_upper_and_lower_faces_from_the_field_in_its_middle_eV": [-0.18, 0.15], "depth_of_the_deepest_atom_whose_bonding_differs_from_the_bulks_angstrom": 4.7, "k_mesh": [4, 4, 1], "largest_force_eV_per_angstrom": 0.06, "relaxation_settled": true, "thickest_mixed_layer_angstrom": 0.1, "contact_atoms": 71, "contact_atoms_over_3.6_angstrom_from_the_semiconductors": 39, "structure_from_the_learned_potential": {"lattice_angstrom": [[-9.0, 4.501, 0.0], [-4.5, -9.002, 0.0], [-2.445, 2.492, 39.768]], "species": ["Nb", "Nb", "Nb", "Nb", "Nb", "Nb", "Nb", "Nb", "Nb", "Nb", "Nb", "Nb", "Nb", "Nb", "Nb", "Nb", "Nb", "Nb", "Cd", "Nb", "Nb", "Nb", "Nb", "Nb", "Nb", "Nb", "Nb", "Se", "Se", "Se", "Se", "Se", "Se", "Te", "Cd", "Cd", "Cd", "Cd", "Te", "Te", "Te", "Te", "Te", "Cd", "Cd", "Cd", "Cd", "Cd", "Se", "Se", "Se", "Se", "Se", "Cd", "Cd", "Cd", "Cd", "Cd", "Te", "Te", "Te", "Te", "Te", "Cd", "Cd", "Cd", "Cd", "Cd", "Se", "Se", "Se", "Se", "Se", "Cd", "Cd", "Cd", "Cd", "Cd", "Te", "Te", "Te", "Te", "Te", "Cd", "Cd", "Cd", "Cd", "Cd", "Se", "Se", "Se", "Se", "Se", "Cd", "Cd", "Cd", "Cd", "Cd", "Te", "Te", "Te", "Te", "Te", "Cd", "Cd", "Cd", "Cd", "Cd", "Te", "Se", "Se", "Se", "Se", "Se", "Nb", "Nb", "Nb", "Nb", "Nb", "Nb", "Nb", "Nb", "Nb", "Nb", "Nb", "Nb", "Nb", "Nb", "Nb", "Nb", "Nb", "Nb", "Nb", "Nb", "Nb", "Nb", "Nb", "Nb", "Nb", "Nb", "Nb", "Nb", "Nb", "Nb", "Nb", "Nb", "Nb", "Nb", "Nb", "Nb", "Nb", "Nb", "Nb", "Nb", "Nb", "Nb", "Nb", "Nb", "Nb"], "cartesian_positions_angstrom": [[-7.528, -0.465, -18.911], [-4.527, -1.946, -18.909], [-6.041, -4.912, -18.9], [-9.018, -3.443, -18.892], [-6.039, 2.576, -18.878], [-3.025, 1.066, -18.879], [-12.034, -1.951, -18.832], [-10.526, 1.074, -18.833], [-9.034, 4.062, -18.867], [-5.284, 0.317, -17.349], [-6.769, -2.668, -17.302], [-9.776, -1.2, -17.278], [-5.311, -7.097, -17.284], [-3.782, -4.181, -17.278], [-8.293, -5.676, -17.271], [-11.21, -4.159, -17.248], [-8.236, 1.758, -17.249], [-2.347, -1.179, -17.227], [-9.01, 4.096, -15.672], [-3.061, 1.114, -15.687], [-8.97, -3.448, -15.655], [-6.028, 2.566, -15.658], [-6.086, -4.81, -15.656], [-7.511, -0.464, -15.665], [-4.528, -1.92, -15.659], [-10.517, 1.04, -15.592], [-12.042, -1.922, -15.594], [-5.287, 0.317, -14.522], [-5.421, -6.998, -14.465], [-9.737, -1.218, -14.455], [-3.821, -4.155, -14.439], [-8.214, 1.685, -14.424], [-11.098, -4.205, -14.304], [-2.324, -1.144, -14.075], [-8.117, -5.52, -13.523], [-6.854, -2.842, -13.436], [-11.263, -2.527, -11.639], [-2.278, -2.219, -11.156], [-4.757, 2.345, -11.209], [-4.836, -6.801, -10.96], [-8.674, -2.27, -10.958], [-4.942, -2.304, -10.962], [-8.646, 2.263, -10.879], [-4.527, 0.142, -9.437], [-8.953, -4.627, -9.322], [-4.558, -4.594, -9.236], [-8.918, 0.012, -9.217], [-13.486, -4.492, -9.177], [-11.196, -4.481, -7.794], [-11.249, -0.004, -7.852], [-6.784, -4.516, -7.762], [-6.672, 0.008, -7.784], [-2.327, -0.009, -7.848], [-6.75, 2.25, -6.324], [-11.251, -2.25, -6.324], [-6.75, -6.751, -6.324], [-6.75, -2.25, -6.324], [-2.25, -2.25, -6.324], [-4.5, 2.25, -4.631], [-9.0, -2.25, -4.631], [-4.5, -6.751, -4.631], [-4.5, -2.25, -4.631], [-9.0, 2.25, -4.631], [-9.0, -4.501, -2.94], [-9.0, 0.0, -2.94], [-4.5, -4.501, -2.94], [-4.5, 0.0, -2.94], [0.0, 0.0, -2.94], [-11.251, -4.501, -1.47], [-11.251, 0.0, -1.47], [-6.75, -4.501, -1.47], [-6.75, 0.0, -1.47], [-2.25, 0.0, -1.47], [-6.75, 2.25, 0.0], [-11.251, -2.25, 0.0], [-6.75, -6.751, 0.0], [-6.75, -2.25, 0.0], [-2.25, -2.25, 0.0], [-4.5, 2.25, 1.693], [-9.0, -2.25, 1.693], [-4.5, -6.751, 1.693], [-4.5, -2.25, 1.693], [-9.0, 2.25, 1.693], [-9.0, -4.501, 3.384], [-9.0, 0.0, 3.384], [-4.5, -4.501, 3.384], [-4.5, 0.0, 3.384], [0.0, 0.0, 3.384], [-11.251, -4.501, 4.854], [-11.251, 0.0, 4.854], [-6.75, -4.501, 4.854], [-6.75, 0.0, 4.854], [-2.25, 0.0, 4.854], [-6.75, 2.25, 6.324], [-11.251, -2.25, 6.324], [-6.75, -6.751, 6.324], [-6.75, -2.25, 6.324], [-2.25, -2.25, 6.324], [-4.563, 2.098, 8.23], [-9.013, -2.534, 7.908], [-4.492, -7.104, 8.072], [-4.47, -2.13, 8.031], [-8.994, 2.56, 8.043], [-4.308, -4.621, 9.106], [-8.847, -0.001, 8.892], [-4.27, -0.294, 10.2], [-12.758, -4.252, 10.419], [-10.06, -5.503, 10.589], [-8.533, -2.634, 11.281], [-11.567, -1.06, 11.435], [-7.004, 0.554, 11.439], [-6.97, -7.05, 11.599], [-10.087, 2.085, 11.53], [-5.471, -3.968, 11.58], [-10.864, -3.346, 12.659], [-7.758, 2.781, 12.674], [-9.294, -0.245, 12.599], [-4.749, 1.213, 12.71], [-6.236, -1.711, 12.688], [-7.715, -4.818, 12.791], [-4.75, -6.272, 12.795], [-1.792, -0.261, 12.78], [-3.238, -3.292, 12.786], [-10.006, -5.532, 14.264], [-4.002, -0.982, 14.288], [-8.508, -2.505, 14.284], [-13.044, -4.021, 14.3], [-7.021, 0.508, 14.304], [-11.5, -1.016, 14.318], [-9.992, 1.992, 14.353], [-5.507, -4.016, 14.39], [-7.007, -7.017, 14.425], [-10.752, -3.257, 15.892], [-7.745, 2.751, 15.894], [-9.25, -0.265, 15.892], [-4.769, 1.251, 15.938], [-6.251, -1.736, 15.923], [-7.765, -4.74, 15.952], [-1.757, -0.255, 15.957], [-3.249, -3.254, 15.959], [-4.739, -6.258, 15.983], [-9.998, -5.483, 17.59], [-8.491, -2.484, 17.583], [-6.983, 0.511, 17.577], [-6.999, -6.989, 17.649], [-5.49, -3.977, 17.643], [-3.996, -0.981, 17.629], [-12.986, -3.988, 17.607], [-11.489, -0.995, 17.604], [-9.991, 2.013, 17.594], [-4.723, 1.289, 19.226], [-7.731, -4.716, 19.229], [-6.219, -1.713, 19.215], [-1.738, -0.206, 19.236], [-4.738, -6.217, 19.242], [-3.237, -3.21, 19.224], [-7.726, 2.792, 19.182], [-10.734, -3.217, 19.196], [-9.228, -0.224, 19.195]]}, "structure_relaxed_in_r2scan": {"lattice_angstrom": [[-9.0, 4.501, 0.0], [-4.5, -9.002, 0.0], [-2.46, 2.478, 39.643]], "species": ["Nb", "Nb", "Nb", "Nb", "Nb", "Nb", "Nb", "Nb", "Nb", "Nb", "Nb", "Nb", "Nb", "Nb", "Nb", "Nb", "Nb", "Nb", "Cd", "Nb", "Nb", "Nb", "Nb", "Nb", "Nb", "Nb", "Nb", "Se", "Se", "Se", "Se", "Se", "Se", "Te", "Cd", "Cd", "Cd", "Cd", "Te", "Te", "Te", "Te", "Te", "Cd", "Cd", "Cd", "Cd", "Cd", "Se", "Se", "Se", "Se", "Se", "Cd", "Cd", "Cd", "Cd", "Cd", "Te", "Te", "Te", "Te", "Te", "Cd", "Cd", "Cd", "Cd", "Cd", "Se", "Se", "Se", "Se", "Se", "Cd", "Cd", "Cd", "Cd", "Cd", "Te", "Te", "Te", "Te", "Te", "Cd", "Cd", "Cd", "Cd", "Cd", "Se", "Se", "Se", "Se", "Se", "Cd", "Cd", "Cd", "Cd", "Cd", "Te", "Te", "Te", "Te", "Te", "Cd", "Cd", "Cd", "Cd", "Cd", "Te", "Se", "Se", "Se", "Se", "Se", "Nb", "Nb", "Nb", "Nb", "Nb", "Nb", "Nb", "Nb", "Nb", "Nb", "Nb", "Nb", "Nb", "Nb", "Nb", "Nb", "Nb", "Nb", "Nb", "Nb", "Nb", "Nb", "Nb", "Nb", "Nb", "Nb", "Nb", "Nb", "Nb", "Nb", "Nb", "Nb", "Nb", "Nb", "Nb", "Nb", "Nb", "Nb", "Nb", "Nb", "Nb", "Nb", "Nb", "Nb", "Nb"], "cartesian_positions_angstrom": [[-7.521, -0.511, -18.901], [-4.553, -1.974, -18.891], [-6.057, -4.903, -18.876], [-8.997, -3.46, -18.873], [-6.025, 2.555, -18.863], [-3.028, 1.054, -18.856], [-12.033, -1.968, -18.814], [-10.538, 1.029, -18.835], [-9.032, 4.037, -18.838], [-5.271, 0.318, -17.324], [-6.781, -2.695, -17.269], [-9.789, -1.212, -17.26], [-5.305, -7.146, -17.242], [-3.775, -4.201, -17.258], [-8.29, -5.679, -17.249], [-11.243, -4.189, -17.218], [-8.268, 1.77, -17.224], [-2.303, -1.203, -17.198], [-9.004, 4.088, -15.653], [-3.043, 1.105, -15.669], [-8.997, -3.439, -15.687], [-6.041, 2.566, -15.645], [-6.065, -4.819, -15.69], [-7.519, -0.454, -15.709], [-4.496, -1.922, -15.697], [-10.516, 1.028, -15.559], [-12.048, -1.921, -15.567], [-5.301, 0.283, -14.517], [-5.43, -6.978, -14.441], [-9.706, -1.234, -14.429], [-3.844, -4.145, -14.414], [-8.217, 1.657, -14.404], [-11.101, -4.198, -14.308], [-2.321, -1.163, -14.071], [-8.148, -5.545, -13.614], [-6.892, -2.887, -13.468], [-11.294, -2.524, -11.617], [-2.272, -2.225, -11.167], [-4.724, 2.36, -11.213], [-4.869, -6.806, -10.915], [-8.699, -2.23, -10.944], [-4.944, -2.308, -10.97], [-8.636, 2.277, -10.845], [-4.531, 0.133, -9.454], [-8.935, -4.602, -9.342], [-4.562, -4.577, -9.225], [-8.928, 0.032, -9.181], [-13.487, -4.49, -9.135], [-11.176, -4.482, -7.776], [-11.258, 0.002, -7.822], [-6.783, -4.512, -7.741], [-6.662, 0.009, -7.768], [-2.34, -0.009, -7.824], [-6.75, 2.25, -6.324], [-11.251, -2.25, -6.324], [-6.75, -6.751, -6.324], [-6.75, -2.25, -6.324], [-2.25, -2.25, -6.324], [-4.5, 2.25, -4.631], [-9.0, -2.25, -4.631], [-4.5, -6.751, -4.631], [-4.5, -2.25, -4.631], [-9.0, 2.25, -4.631], [-9.0, -4.501, -2.94], [-9.0, 0.0, -2.94], [-4.5, -4.501, -2.94], [-4.5, 0.0, -2.94], [0.0, 0.0, -2.94], [-11.251, -4.501, -1.47], [-11.251, 0.0, -1.47], [-6.75, -4.501, -1.47], [-6.75, 0.0, -1.47], [-2.25, 0.0, -1.47], [-6.75, 2.25, 0.0], [-11.251, -2.25, 0.0], [-6.75, -6.751, 0.0], [-6.75, -2.25, 0.0], [-2.25, -2.25, 0.0], [-4.5, 2.25, 1.693], [-9.0, -2.25, 1.693], [-4.5, -6.751, 1.693], [-4.5, -2.25, 1.693], [-9.0, 2.25, 1.693], [-9.0, -4.501, 3.384], [-9.0, 0.0, 3.384], [-4.5, -4.501, 3.384], [-4.5, 0.0, 3.384], [0.0, 0.0, 3.384], [-11.251, -4.501, 4.854], [-11.251, 0.0, 4.854], [-6.75, -4.501, 4.854], [-6.75, 0.0, 4.854], [-2.25, 0.0, 4.854], [-6.75, 2.25, 6.324], [-11.251, -2.25, 6.324], [-6.75, -6.751, 6.324], [-6.75, -2.25, 6.324], [-2.25, -2.25, 6.324], [-4.574, 2.183, 8.159], [-9.007, -2.529, 7.91], [-4.486, -7.083, 8.094], [-4.464, -1.91, 8.128], [-9.006, 2.59, 8.011], [-4.524, -4.514, 8.884], [-8.835, 0.023, 8.837], [-4.017, -0.995, 10.893], [-12.764, -4.211, 10.514], [-10.073, -5.514, 10.548], [-8.528, -2.677, 11.24], [-11.535, -1.114, 11.416], [-6.935, 0.501, 11.403], [-6.98, -7.097, 11.497], [-10.048, 2.035, 11.47], [-5.454, -3.99, 11.514], [-10.83, -3.374, 12.652], [-7.75, 2.722, 12.656], [-9.26, -0.268, 12.566], [-4.751, 1.253, 12.749], [-6.294, -1.78, 12.74], [-7.68, -4.852, 12.773], [-4.741, -6.299, 12.746], [-1.709, -0.278, 12.747], [-3.207, -3.357, 12.74], [-10.0, -5.535, 14.218], [-3.991, -1.005, 14.215], [-8.501, -2.546, 14.258], [-12.995, -4.041, 14.229], [-6.991, 0.488, 14.266], [-11.491, -1.043, 14.273], [-9.985, 1.985, 14.282], [-5.48, -4.016, 14.341], [-6.987, -7.041, 14.314], [-10.747, -3.282, 15.842], [-7.73, 2.738, 15.834], [-9.24, -0.266, 15.844], [-4.74, 1.244, 15.85], [-6.227, -1.746, 15.884], [-7.734, -4.77, 15.898], [-1.747, -0.255, 15.857], [-3.245, -3.248, 15.889], [-4.744, -6.266, 15.891], [-9.996, -5.499, 17.51], [-8.479, -2.503, 17.516], [-6.968, 0.502, 17.515], [-6.991, -7.008, 17.549], [-5.48, -3.99, 17.572], [-3.984, -0.99, 17.549], [-12.982, -4.004, 17.514], [-11.502, -1.001, 17.52], [-9.997, 2.009, 17.512], [-4.732, 1.259, 19.15], [-7.74, -4.738, 19.156], [-6.23, -1.742, 19.126], [-1.746, -0.239, 19.147], [-4.746, -6.248, 19.163], [-3.244, -3.241, 19.128], [-7.733, 2.764, 19.1], [-10.739, -3.244, 19.097], [-9.24, -0.25, 19.106]]}}, {"contact_face": "(100)", "contact_strains_percent": [-3.6, -3.6], "area_angstrom2": 40.5, "formula": "Cd16Nb32Se12Te9", "electron_barrier_eV": -0.18, "hole_barrier_eV": 1.28, "interface_energy_J_per_m2": 0.17, "rough_electron_barriers_at_the_semiconductors_upper_and_lower_faces_from_the_field_in_its_middle_eV": [-0.56, 0.19], "depth_of_the_deepest_atom_whose_bonding_differs_from_the_bulks_angstrom": 4.6, "k_mesh": [4, 4, 1], "largest_force_eV_per_angstrom": 0.086, "relaxation_settled": true, "thickest_mixed_layer_angstrom": 0.0, "contact_atoms": 32, "contact_atoms_over_3.6_angstrom_from_the_semiconductors": 17, "structure_from_the_learned_potential": {"lattice_angstrom": [[4.5, 4.501, 0.0], [-4.5, 4.501, 0.0], [-2.26, -0.101, 41.338]], "species": ["Nb", "Nb", "Nb", "Nb", "Nb", "Nb", "Nb", "Nb", "Se", "Se", "Se", "Te", "Cd", "Cd", "Te", "Te", "Cd", "Cd", "Se", "Se", "Cd", "Cd", "Te", "Te", "Cd", "Cd", "Se", "Se", "Cd", "Cd", "Te", "Te", "Cd", "Cd", "Se", "Se", "Cd", "Cd", "Te", "Te", "Cd", "Cd", "Se", "Se", "Se", "Nb", "Nb", "Nb", "Nb", "Nb", "Nb", "Nb", "Nb", "Nb", "Nb", "Nb", "Nb", "Nb", "Nb", "Nb", "Nb", "Nb", "Nb", "Nb", "Nb", "Nb", "Nb", "Nb", "Nb"], "cartesian_positions_angstrom": [[-2.177, 6.775, -18.268], [2.321, 6.774, -18.271], [0.075, 4.524, -18.252], [0.072, 9.026, -18.214], [2.316, 4.534, -16.496], [-2.139, 4.531, -16.497], [0.081, 6.754, -16.481], [0.078, 2.311, -16.483], [-2.174, 6.784, -15.194], [0.084, 9.034, -15.182], [2.327, 6.783, -15.187], [0.084, 4.53, -14.677], [-2.264, 3.106, -12.423], [-2.263, 5.878, -12.46], [-0.022, 6.767, -10.98], [0.003, 2.245, -10.987], [0.047, 4.504, -9.287], [-0.049, 9.009, -9.262], [2.241, 4.501, -7.772], [-2.247, 4.5, -7.829], [-2.25, 6.751, -6.324], [2.25, 6.751, -6.324], [0.0, 6.751, -4.631], [0.0, 2.25, -4.631], [0.0, 0.0, -2.94], [0.0, 4.501, -2.94], [2.25, 4.501, -1.47], [-2.25, 4.501, -1.47], [-2.25, 6.751, 0.0], [2.25, 6.751, 0.0], [0.0, 6.751, 1.693], [0.0, 2.25, 1.693], [0.0, 0.0, 3.384], [0.0, 4.501, 3.384], [2.25, 4.501, 4.854], [-2.25, 4.501, 4.854], [-2.25, 6.751, 6.324], [2.25, 6.751, 6.324], [0.001, 6.403, 8.056], [-0.002, 2.565, 8.066], [4.495, 4.483, 8.817], [-0.001, 4.43, 10.515], [2.25, 6.673, 11.47], [-2.278, 6.662, 11.469], [-0.02, 8.909, 11.552], [-0.015, 6.62, 12.809], [-2.223, 4.413, 12.819], [2.182, 4.412, 12.805], [-0.015, 2.184, 12.848], [-2.259, 6.654, 14.557], [-0.012, 8.902, 14.528], [-0.012, 4.4, 14.581], [2.235, 6.652, 14.555], [2.247, 4.4, 16.218], [-0.005, 6.656, 16.213], [-0.005, 2.144, 16.222], [-2.257, 4.4, 16.219], [0.013, 4.402, 17.969], [-2.236, 6.652, 17.965], [2.262, 6.652, 17.964], [0.013, 8.903, 17.962], [-2.215, 4.409, 19.679], [0.036, 2.158, 19.687], [0.036, 6.66, 19.687], [2.286, 4.409, 19.686], [0.048, 8.918, 21.434], [2.302, 6.663, 21.433], [-2.199, 6.671, 21.432], [0.056, 4.416, 21.435]]}, "structure_relaxed_in_r2scan": {"lattice_angstrom": [[4.5, 4.501, 0.0], [-4.5, 4.501, 0.0], [-2.216, -0.097, 41.238]], "species": ["Nb", "Nb", "Nb", "Nb", "Nb", "Nb", "Nb", "Nb", "Se", "Se", "Se", "Te", "Cd", "Cd", "Te", "Te", "Cd", "Cd", "Se", "Se", "Cd", "Cd", "Te", "Te", "Cd", "Cd", "Se", "Se", "Cd", "Cd", "Te", "Te", "Cd", "Cd", "Se", "Se", "Cd", "Cd", "Te", "Te", "Cd", "Cd", "Se", "Se", "Se", "Nb", "Nb", "Nb", "Nb", "Nb", "Nb", "Nb", "Nb", "Nb", "Nb", "Nb", "Nb", "Nb", "Nb", "Nb", "Nb", "Nb", "Nb", "Nb", "Nb", "Nb", "Nb", "Nb", "Nb"], "cartesian_positions_angstrom": [[-2.136, 6.776, -18.294], [2.364, 6.78, -18.294], [0.118, 4.528, -18.245], [0.106, 9.029, -18.206], [2.354, 4.527, -16.533], [-2.126, 4.527, -16.563], [0.105, 6.761, -16.528], [0.104, 2.292, -16.529], [-2.15, 6.769, -15.196], [0.117, 9.028, -15.164], [2.349, 6.786, -15.196], [0.101, 4.527, -14.757], [-2.322, 3.113, -12.448], [-2.323, 5.889, -12.459], [-0.066, 6.764, -10.938], [-0.06, 2.248, -10.938], [0.033, 4.506, -9.257], [-0.055, 9.007, -9.231], [2.231, 4.502, -7.745], [-2.258, 4.501, -7.792], [-2.25, 6.751, -6.324], [2.25, 6.751, -6.324], [0.0, 6.751, -4.631], [0.0, 2.25, -4.631], [0.0, 0.0, -2.94], [0.0, 4.501, -2.94], [2.25, 4.501, -1.47], [-2.25, 4.501, -1.47], [-2.25, 6.751, 0.0], [2.25, 6.751, 0.0], [0.0, 6.751, 1.693], [0.0, 2.25, 1.693], [0.0, 0.0, 3.384], [0.0, 4.501, 3.384], [2.25, 4.501, 4.854], [-2.25, 4.501, 4.854], [-2.25, 6.751, 6.324], [2.25, 6.751, 6.324], [-0.001, 6.405, 8.047], [-0.002, 2.574, 8.065], [4.494, 4.486, 8.843], [-0.018, 4.416, 10.619], [2.241, 6.661, 11.454], [-2.282, 6.658, 11.45], [-0.022, 8.905, 11.535], [-0.024, 6.608, 12.856], [-2.253, 4.405, 12.888], [2.21, 4.404, 12.886], [-0.022, 2.186, 12.898], [-2.29, 6.644, 14.562], [-0.041, 8.893, 14.578], [-0.033, 4.397, 14.564], [2.209, 6.648, 14.56], [2.216, 4.392, 16.213], [-0.042, 6.639, 16.208], [-0.043, 2.146, 16.214], [-2.299, 4.392, 16.2], [0.005, 4.401, 17.911], [-2.245, 6.648, 17.912], [2.255, 6.654, 17.91], [0.006, 8.901, 17.926], [-2.161, 4.418, 19.624], [0.09, 2.174, 19.654], [0.09, 6.664, 19.653], [2.347, 4.418, 19.629], [0.135, 8.931, 21.362], [2.392, 6.676, 21.332], [-2.108, 6.683, 21.332], [0.149, 4.429, 21.363]]}}, {"contact_face": "(110)", "contact_strains_percent": [2.2, -3.6], "area_angstrom2": 60.8, "formula": "Cd27Nb48Se18Te15", "electron_barrier_eV": 0.15, "hole_barrier_eV": 0.95, "interface_energy_J_per_m2": 0.22, "rough_electron_barriers_at_the_semiconductors_upper_and_lower_faces_from_the_field_in_its_middle_eV": [0.46, -0.16], "k_mesh": [4, 4, 1], "largest_force_eV_per_angstrom": 0.096, "relaxation_settled": true, "thickest_mixed_layer_angstrom": 0.0, "contact_atoms": 48, "contact_atoms_over_3.6_angstrom_from_the_semiconductors": 32, "structure_from_the_learned_potential": {"lattice_angstrom": [[4.5, 4.501, 0.0], [-9.0, 4.501, 0.0], [0.405, -2.801, 44.73]], "species": ["Nb", "Nb", "Nb", "Nb", "Nb", "Nb", "Nb", "Nb", "Nb", "Nb", "Nb", "Nb", "Nb", "Nb", "Nb", "Nb", "Se", "Se", "Se", "Se", "Se", "Cd", "Cd", "Cd", "Te", "Te", "Te", "Cd", "Cd", "Cd", "Se", "Se", "Se", "Cd", "Cd", "Cd", "Te", "Te", "Te", "Cd", "Cd", "Cd", "Se", "Se", "Se", "Cd", "Cd", "Cd", "Te", "Te", "Te", "Cd", "Cd", "Cd", "Se", "Se", "Se", "Cd", "Cd", "Cd", "Te", "Te", "Te", "Cd", "Cd", "Cd", "Se", "Se", "Se", "Cd", "Cd", "Cd", "Te", "Te", "Te", "Se", "Nb", "Nb", "Nb", "Nb", "Nb", "Nb", "Nb", "Nb", "Nb", "Nb", "Nb", "Nb", "Nb", "Nb", "Nb", "Nb", "Nb", "Nb", "Nb", "Nb", "Nb", "Nb", "Nb", "Nb", "Nb", "Nb", "Nb", "Nb", "Nb", "Nb", "Nb", "Nb"], "cartesian_positions_angstrom": [[-0.493, 5.37, -18.941], [-2.742, 3.119, -18.933], [0.087, 2.544, -18.83], [-6.118, 6.508, -18.787], [-8.378, 4.246, -18.785], [-5.584, 3.71, -18.805], [2.349, 4.79, -18.793], [-3.336, 5.956, -18.779], [-3.846, 1.982, -16.667], [-1.587, 4.242, -16.661], [-7.298, 5.436, -16.518], [-5.006, 7.672, -16.366], [-2.152, 7.054, -16.359], [-4.418, 4.777, -16.331], [1.176, 3.733, -16.341], [-1.068, 1.468, -16.327], [-2.752, 3.15, -14.701], [-0.492, 5.382, -14.702], [-3.793, 6.411, -14.498], [-6.206, 4.323, -14.423], [2.791, 4.334, -14.294], [0.838, 2.04, -13.907], [-2.298, 1.826, -12.335], [-2.414, 7.095, -12.194], [0.172, 2.195, -11.138], [-4.88, 6.805, -10.996], [-0.046, 6.778, -10.819], [-4.471, 8.939, -9.278], [0.009, 4.402, -9.29], [-4.457, 4.701, -9.237], [-6.749, 4.503, -7.803], [2.245, 4.51, -7.822], [-2.22, 4.488, -7.814], [-2.25, 6.751, -6.324], [-6.75, 6.751, -6.324], [-2.25, 2.25, -6.324], [0.0, 6.751, -4.631], [-4.5, 6.751, -4.631], [0.0, 2.25, -4.631], [-4.5, 4.501, -2.94], [0.0, 0.0, -2.94], [0.0, 4.501, -2.94], [-6.75, 4.501, -1.47], [2.25, 4.501, -1.47], [-2.25, 4.501, -1.47], [-2.25, 6.751, 0.0], [-6.75, 6.751, 0.0], [-2.25, 2.25, 0.0], [0.0, 6.751, 1.693], [-4.5, 6.751, 1.693], [0.0, 2.25, 1.693], [-4.5, 4.501, 3.384], [0.0, 0.0, 3.384], [0.0, 4.501, 3.384], [-6.75, 4.501, 4.854], [2.25, 4.501, 4.854], [-2.25, 4.501, 4.854], [-2.25, 6.751, 6.324], [-6.75, 6.751, 6.324], [-2.25, 2.25, 6.324], [0.002, 6.862, 8.048], [-4.491, 6.732, 8.006], [-0.011, 2.233, 7.99], [0.129, 4.53, 9.582], [-8.942, 4.495, 9.704], [-4.609, 4.612, 9.856], [2.291, 4.184, 11.074], [-2.175, 4.525, 11.192], [-6.81, 4.296, 11.223], [-2.304, 2.065, 11.807], [-6.873, 4.906, 13.722], [-2.308, 4.943, 13.8], [-4.519, 7.006, 14.012], [-4.63, 2.646, 13.995], [0.998, 3.658, 14.287], [-1.248, 1.431, 14.573], [-6.317, 6.511, 16.238], [-4.055, 8.763, 16.248], [-0.64, 5.36, 16.257], [-2.899, 3.114, 16.272], [-5.745, 3.726, 16.358], [-3.444, 5.921, 16.404], [2.129, 4.786, 16.529], [-0.115, 2.561, 16.534], [-5.153, 7.604, 18.718], [0.437, 6.515, 18.716], [-7.413, 5.356, 18.728], [-2.357, 7.066, 18.708], [-4.614, 4.809, 18.711], [-1.811, 4.256, 18.742], [-1.24, 1.426, 18.826], [1.012, 3.679, 18.837], [-3.487, 5.928, 21.11], [-0.689, 5.385, 21.128], [-5.739, 3.68, 21.104], [-6.281, 6.478, 21.129], [2.139, 4.806, 21.144], [-2.944, 3.132, 21.134], [-4.034, 8.724, 21.122], [-0.114, 2.555, 21.148], [-2.353, 7.062, 23.526], [0.439, 6.518, 23.521], [-4.602, 4.81, 23.548], [-5.146, 7.605, 23.506], [-1.228, 1.437, 23.493], [-1.81, 4.269, 23.522], [-7.394, 5.356, 23.505], [1.023, 3.688, 23.493]]}, "structure_relaxed_in_r2scan": {"lattice_angstrom": [[4.5, 4.501, 0.0], [-9.0, 4.501, 0.0], [0.454, -2.845, 44.623]], "species": ["Nb", "Nb", "Nb", "Nb", "Nb", "Nb", "Nb", "Nb", "Nb", "Nb", "Nb", "Nb", "Nb", "Nb", "Nb", "Nb", "Se", "Se", "Se", "Se", "Se", "Cd", "Cd", "Cd", "Te", "Te", "Te", "Cd", "Cd", "Cd", "Se", "Se", "Se", "Cd", "Cd", "Cd", "Te", "Te", "Te", "Cd", "Cd", "Cd", "Se", "Se", "Se", "Cd", "Cd", "Cd", "Te", "Te", "Te", "Cd", "Cd", "Cd", "Se", "Se", "Se", "Cd", "Cd", "Cd", "Te", "Te", "Te", "Cd", "Cd", "Cd", "Se", "Se", "Se", "Cd", "Cd", "Cd", "Te", "Te", "Te", "Se", "Nb", "Nb", "Nb", "Nb", "Nb", "Nb", "Nb", "Nb", "Nb", "Nb", "Nb", "Nb", "Nb", "Nb", "Nb", "Nb", "Nb", "Nb", "Nb", "Nb", "Nb", "Nb", "Nb", "Nb", "Nb", "Nb", "Nb", "Nb", "Nb", "Nb", "Nb", "Nb"], "cartesian_positions_angstrom": [[-0.518, 5.433, -18.919], [-2.775, 3.192, -18.918], [0.032, 2.622, -18.839], [-6.177, 6.57, -18.86], [-8.42, 4.328, -18.859], [-5.605, 3.77, -18.88], [2.286, 4.877, -18.832], [-3.357, 6.012, -18.859], [-3.901, 2.065, -16.607], [-1.631, 4.337, -16.601], [-7.29, 5.479, -16.498], [-5.001, 7.697, -16.439], [-2.203, 7.152, -16.476], [-4.479, 4.847, -16.451], [1.173, 3.797, -16.387], [-1.091, 1.543, -16.375], [-2.675, 3.109, -14.651], [-0.362, 5.303, -14.623], [-3.726, 6.378, -14.582], [-6.188, 4.329, -14.459], [2.914, 4.334, -14.351], [0.806, 2.123, -13.92], [-2.281, 1.788, -12.313], [-2.391, 7.1, -12.267], [0.185, 2.173, -11.102], [-4.825, 6.789, -10.993], [-0.053, 6.764, -10.81], [-4.465, 8.912, -9.251], [0.0, 4.393, -9.274], [-4.446, 4.677, -9.228], [-6.734, 4.502, -7.789], [2.25, 4.508, -7.812], [-2.216, 4.485, -7.791], [-2.25, 6.751, -6.324], [-6.75, 6.751, -6.324], [-2.25, 2.25, -6.324], [0.0, 6.751, -4.631], [-4.5, 6.751, -4.631], [0.0, 2.25, -4.631], [-4.5, 4.501, -2.94], [0.0, 0.0, -2.94], [0.0, 4.501, -2.94], [-6.75, 4.501, -1.47], [2.25, 4.501, -1.47], [-2.25, 4.501, -1.47], [-2.25, 6.751, 0.0], [-6.75, 6.751, 0.0], [-2.25, 2.25, 0.0], [0.0, 6.751, 1.693], [-4.5, 6.751, 1.693], [0.0, 2.25, 1.693], [-4.5, 4.501, 3.384], [0.0, 0.0, 3.384], [0.0, 4.501, 3.384], [-6.75, 4.501, 4.854], [2.25, 4.501, 4.854], [-2.25, 4.501, 4.854], [-2.25, 6.751, 6.324], [-6.75, 6.751, 6.324], [-2.25, 2.25, 6.324], [0.0, 6.876, 8.04], [-4.49, 6.735, 8.002], [-0.009, 2.242, 7.986], [0.128, 4.55, 9.576], [-8.937, 4.501, 9.701], [-4.622, 4.623, 9.869], [2.288, 4.184, 11.053], [-2.179, 4.538, 11.195], [-6.818, 4.262, 11.232], [-2.238, 2.068, 11.779], [-6.898, 4.898, 13.748], [-2.307, 4.924, 13.825], [-4.55, 6.994, 14.052], [-4.624, 2.667, 14.04], [0.97, 3.665, 14.301], [-1.251, 1.428, 14.568], [-6.343, 6.494, 16.294], [-4.065, 8.771, 16.284], [-0.664, 5.352, 16.298], [-2.889, 3.112, 16.32], [-5.784, 3.729, 16.362], [-3.455, 5.912, 16.406], [2.117, 4.786, 16.521], [-0.129, 2.561, 16.535], [-5.176, 7.616, 18.74], [0.439, 6.515, 18.748], [-7.434, 5.358, 18.729], [-2.364, 7.074, 18.716], [-4.619, 4.818, 18.724], [-1.797, 4.267, 18.746], [-1.245, 1.435, 18.819], [1.009, 3.684, 18.82], [-3.487, 5.942, 21.078], [-0.67, 5.416, 21.074], [-5.755, 3.711, 21.053], [-6.3, 6.486, 21.082], [2.153, 4.817, 21.068], [-2.912, 3.154, 21.085], [-4.062, 8.731, 21.067], [-0.11, 2.569, 21.075], [-2.366, 7.093, 23.429], [0.468, 6.542, 23.441], [-4.604, 4.828, 23.439], [-5.159, 7.612, 23.443], [-1.202, 1.444, 23.434], [-1.778, 4.29, 23.438], [-7.413, 5.38, 23.436], [1.041, 3.702, 23.443]]}}, {"contact_face": "(211)", "contact_strains_percent": [4.9, -3.6], "area_angstrom2": 81.0, "formula": "Cd32Nb60Se22Te16", "electron_barrier_eV": 0.13, "hole_barrier_eV": 0.97, "interface_energy_J_per_m2": 0.33, "rough_electron_barriers_at_the_semiconductors_upper_and_lower_faces_from_the_field_in_its_middle_eV": [0.21, 0.05], "k_mesh": [4, 4, 1], "largest_force_eV_per_angstrom": 0.032, "relaxation_settled": true, "thickest_mixed_layer_angstrom": 0.5, "contact_atoms": 60, "contact_atoms_over_3.6_angstrom_from_the_semiconductors": 34, "structure_from_the_learned_potential": {"lattice_angstrom": [[9.0, 0.0, 0.0], [0.0, 9.002, 0.0], [-3.198, -0.022, 40.398]], "species": ["Nb", "Nb", "Nb", "Nb", "Nb", "Nb", "Nb", "Nb", "Nb", "Nb", "Nb", "Nb", "Nb", "Nb", "Nb", "Nb", "Nb", "Nb", "Se", "Nb", "Se", "Se", "Se", "Se", "Cd", "Cd", "Cd", "Cd", "Te", "Te", "Te", "Te", "Cd", "Cd", "Cd", "Cd", "Se", "Se", "Se", "Se", "Cd", "Cd", "Cd", "Cd", "Te", "Te", "Te", "Te", "Cd", "Cd", "Cd", "Cd", "Se", "Se", "Se", "Se", "Cd", "Cd", "Cd", "Cd", "Te", "Te", "Te", "Te", "Cd", "Cd", "Cd", "Cd", "Se", "Se", "Se", "Se", "Cd", "Cd", "Cd", "Cd", "Te", "Te", "Te", "Te", "Cd", "Cd", "Cd", "Cd", "Se", "Se", "Se", "Se", "Nb", "Nb", "Nb", "Nb", "Nb", "Se", "Nb", "Nb", "Nb", "Nb", "Nb", "Nb", "Nb", "Nb", "Nb", "Nb", "Nb", "Nb", "Nb", "Nb", "Nb", "Nb", "Nb", "Nb", "Nb", "Nb", "Nb", "Nb", "Nb", "Nb", "Nb", "Nb", "Nb", "Nb", "Nb", "Nb", "Nb", "Nb", "Nb", "Nb", "Nb", "Nb"], "cartesian_positions_angstrom": [[4.264, 6.8, -18.332], [4.262, 2.223, -18.332], [7.285, 2.194, -18.347], [7.285, 6.826, -18.347], [1.282, 6.778, -18.307], [1.281, 2.245, -18.308], [6.309, 4.509, -17.286], [3.316, 4.512, -17.203], [0.259, 4.511, -17.169], [0.328, 0.009, -16.899], [6.311, 0.008, -16.912], [3.297, 0.01, -16.864], [5.156, 6.67, -15.705], [5.154, 2.357, -15.704], [8.224, 6.679, -15.693], [8.223, 2.341, -15.694], [2.163, 6.523, -15.6], [2.165, 2.506, -15.598], [1.753, 0.013, -14.711], [6.779, 4.51, -14.791], [7.754, 0.009, -14.697], [4.758, 0.013, -14.679], [3.936, 4.512, -14.59], [0.474, 4.507, -14.51], [6.719, 6.641, -12.801], [6.731, 2.376, -12.806], [2.255, 6.722, -12.646], [2.274, 2.296, -12.645], [8.965, 2.224, -11.001], [8.952, 6.782, -10.996], [4.522, 6.783, -10.971], [4.537, 2.218, -10.97], [8.99, 4.5, -9.314], [4.506, 4.5, -9.285], [-0.001, 9.005, -9.261], [4.5, 9.0, -9.226], [6.754, 9.001, -7.792], [6.753, 4.5, -7.817], [2.241, -0.0, -7.798], [2.241, 4.5, -7.83], [6.75, 6.751, -6.324], [6.75, 2.25, -6.324], [2.25, 6.751, -6.324], [2.25, 2.25, -6.324], [0.0, 6.751, -4.631], [0.0, 2.25, -4.631], [4.5, 6.751, -4.631], [4.5, 2.25, -4.631], [0.0, 0.0, -2.94], [0.0, 4.501, -2.94], [4.5, 0.0, -2.94], [4.5, 4.501, -2.94], [6.75, 9.002, -1.47], [6.75, 4.501, -1.47], [2.25, 0.0, -1.47], [2.25, 4.501, -1.47], [6.75, 6.751, 0.0], [6.75, 2.25, 0.0], [2.25, 6.751, 0.0], [2.25, 2.25, 0.0], [0.0, 6.751, 1.693], [0.0, 2.25, 1.693], [4.5, 6.751, 1.693], [4.5, 2.25, 1.693], [0.0, 0.0, 3.384], [0.0, 4.501, 3.384], [4.5, 0.0, 3.384], [4.5, 4.501, 3.384], [6.75, 9.002, 4.854], [6.75, 4.501, 4.854], [2.25, 0.0, 4.854], [2.25, 4.501, 4.854], [6.75, 6.751, 6.324], [6.75, 2.25, 6.324], [2.25, 6.751, 6.324], [2.25, 2.25, 6.324], [0.013, 6.773, 8.092], [0.013, 2.22, 8.093], [4.488, 6.645, 7.978], [4.49, 2.342, 7.976], [0.915, 4.499, 9.605], [4.412, -0.006, 9.491], [4.022, 4.491, 9.845], [0.014, -0.005, 9.977], [6.045, 2.061, 11.614], [2.535, 6.981, 11.606], [6.043, 6.92, 11.61], [2.544, 1.992, 11.61], [2.338, 4.489, 12.296], [4.615, 8.989, 12.43], [5.336, 4.489, 12.602], [1.474, 8.988, 12.676], [7.618, 8.99, 12.65], [8.575, 4.489, 12.734], [3.956, 6.717, 13.836], [3.962, 2.266, 13.838], [0.94, 2.332, 13.901], [0.935, 6.652, 13.901], [7.027, 6.649, 13.988], [7.032, 2.338, 13.988], [3.06, 4.491, 15.149], [5.904, 8.991, 15.214], [2.919, 8.991, 15.218], [8.912, 8.992, 15.264], [5.973, 4.492, 15.3], [0.057, 4.492, 15.372], [5.008, 6.771, 16.6], [5.009, 2.212, 16.6], [2.016, 6.729, 16.584], [2.017, 2.254, 16.584], [8.018, 6.75, 16.673], [8.02, 2.232, 16.672], [4.045, 4.491, 17.945], [4.023, 8.992, 17.944], [1.078, 4.491, 18.016], [1.039, 8.992, 17.958], [7.05, 4.49, 17.989], [7.016, 8.992, 17.992], [3.059, 2.21, 19.303], [3.06, 6.77, 19.304], [0.055, 2.204, 19.343], [0.056, 6.775, 19.344], [6.052, 2.212, 19.329], [6.053, 6.768, 19.33], [2.058, 8.991, 20.706], [2.062, 4.489, 20.611], [8.058, 8.991, 20.748], [8.028, 4.49, 20.607], [5.072, 8.99, 20.712], [5.052, 4.49, 20.573]]}, "structure_relaxed_in_r2scan": {"lattice_angstrom": [[9.0, 0.0, 0.0], [0.0, 9.002, 0.0], [-3.219, -0.016, 40.263]], "species": ["Nb", "Nb", "Nb", "Nb", "Nb", "Nb", "Nb", "Nb", "Nb", "Nb", "Nb", "Nb", "Nb", "Nb", "Nb", "Nb", "Nb", "Nb", "Se", "Nb", "Se", "Se", "Se", "Se", "Cd", "Cd", "Cd", "Cd", "Te", "Te", "Te", "Te", "Cd", "Cd", "Cd", "Cd", "Se", "Se", "Se", "Se", "Cd", "Cd", "Cd", "Cd", "Te", "Te", "Te", "Te", "Cd", "Cd", "Cd", "Cd", "Se", "Se", "Se", "Se", "Cd", "Cd", "Cd", "Cd", "Te", "Te", "Te", "Te", "Cd", "Cd", "Cd", "Cd", "Se", "Se", "Se", "Se", "Cd", "Cd", "Cd", "Cd", "Te", "Te", "Te", "Te", "Cd", "Cd", "Cd", "Cd", "Se", "Se", "Se", "Se", "Nb", "Nb", "Nb", "Nb", "Nb", "Se", "Nb", "Nb", "Nb", "Nb", "Nb", "Nb", "Nb", "Nb", "Nb", "Nb", "Nb", "Nb", "Nb", "Nb", "Nb", "Nb", "Nb", "Nb", "Nb", "Nb", "Nb", "Nb", "Nb", "Nb", "Nb", "Nb", "Nb", "Nb", "Nb", "Nb", "Nb", "Nb", "Nb", "Nb", "Nb", "Nb"], "cartesian_positions_angstrom": [[4.285, 6.79, -18.323], [4.285, 2.226, -18.323], [7.314, 2.208, -18.302], [7.314, 6.809, -18.302], [1.31, 6.761, -18.272], [1.31, 2.256, -18.272], [6.333, 4.508, -17.197], [3.338, 4.508, -17.172], [0.252, 4.508, -17.092], [0.325, 0.007, -16.902], [6.344, 0.007, -16.917], [3.349, 0.008, -16.881], [5.181, 6.686, -15.663], [5.181, 2.329, -15.662], [8.237, 6.694, -15.638], [8.237, 2.321, -15.638], [2.185, 6.55, -15.6], [2.185, 2.467, -15.6], [1.83, 0.008, -14.741], [6.77, 4.507, -14.703], [7.845, 0.007, -14.666], [4.857, 0.007, -14.667], [4.012, 4.508, -14.514], [0.419, 4.508, -14.406], [6.694, 6.695, -12.808], [6.696, 2.32, -12.808], [2.267, 6.702, -12.652], [2.271, 2.31, -12.652], [8.954, 2.226, -10.996], [8.952, 6.779, -10.994], [4.519, 6.781, -10.94], [4.521, 2.224, -10.94], [8.986, 4.502, -9.305], [4.496, 4.502, -9.256], [-0.002, 9.004, -9.261], [4.485, 9.003, -9.204], [6.754, 9.002, -7.784], [6.753, 4.501, -7.8], [2.23, 0.0, -7.778], [2.231, 4.501, -7.812], [6.75, 6.751, -6.324], [6.75, 2.25, -6.324], [2.25, 6.751, -6.324], [2.25, 2.25, -6.324], [0.0, 6.751, -4.631], [0.0, 2.25, -4.631], [4.5, 6.751, -4.631], [4.5, 2.25, -4.631], [0.0, 0.0, -2.94], [0.0, 4.501, -2.94], [4.5, 0.0, -2.94], [4.5, 4.501, -2.94], [6.75, 9.002, -1.47], [6.75, 4.501, -1.47], [2.25, 0.0, -1.47], [2.25, 4.501, -1.47], [6.75, 6.751, 0.0], [6.75, 2.25, 0.0], [2.25, 6.751, 0.0], [2.25, 2.25, 0.0], [0.0, 6.751, 1.693], [0.0, 2.25, 1.693], [4.5, 6.751, 1.693], [4.5, 2.25, 1.693], [0.0, 0.0, 3.384], [0.0, 4.501, 3.384], [4.5, 0.0, 3.384], [4.5, 4.501, 3.384], [6.75, 9.002, 4.854], [6.75, 4.501, 4.854], [2.25, 0.0, 4.854], [2.25, 4.501, 4.854], [6.75, 6.751, 6.324], [6.75, 2.25, 6.324], [2.25, 6.751, 6.324], [2.25, 2.25, 6.324], [0.006, 6.761, 8.078], [0.005, 2.236, 8.078], [4.487, 6.704, 7.996], [4.487, 2.29, 7.996], [0.938, 4.498, 9.602], [4.515, -0.004, 9.66], [4.046, 4.496, 9.801], [0.178, -0.003, 9.91], [5.979, 2.168, 11.604], [2.414, 6.863, 11.523], [5.981, 6.819, 11.603], [2.413, 2.126, 11.523], [2.352, 4.494, 12.3], [5.018, 8.994, 12.619], [5.234, 4.494, 12.576], [1.737, 8.995, 12.542], [7.908, 8.994, 12.635], [8.53, 4.493, 12.762], [4.008, 6.737, 13.771], [4.008, 2.25, 13.771], [0.994, 2.284, 13.877], [0.995, 6.703, 13.877], [7.129, 6.691, 13.934], [7.128, 2.295, 13.934], [3.13, 4.493, 15.108], [6.007, 8.994, 15.231], [3.0, 8.994, 15.152], [9.003, 8.994, 15.197], [6.05, 4.493, 15.217], [0.138, 4.493, 15.33], [5.048, 6.758, 16.527], [5.048, 2.228, 16.527], [2.067, 6.754, 16.533], [2.067, 2.231, 16.533], [8.08, 6.746, 16.595], [8.079, 2.24, 16.595], [4.098, 4.492, 17.861], [4.067, 8.993, 17.898], [1.128, 4.492, 17.918], [1.062, 8.993, 17.911], [7.087, 4.492, 17.897], [7.058, 8.993, 17.933], [3.083, 2.212, 19.217], [3.083, 6.773, 19.217], [0.088, 2.219, 19.257], [0.088, 6.765, 19.257], [6.076, 2.214, 19.244], [6.076, 6.771, 19.243], [2.055, 8.993, 20.614], [2.082, 4.492, 20.53], [8.051, 8.993, 20.637], [8.053, 4.492, 20.537], [5.08, 8.993, 20.622], [5.087, 4.492, 20.512]]}}], "notes_on_the_results": {"notes": ["in cells 1, 2, 3 and 4 the two interfaces together are rich in the semiconductor's anions, as the search could choose among a face's endings and add atoms; a real contact with fewer to draw on could have another barrier", "at electron barriers under 0.14 eV the Fermi level is inside r²SCAN's own conduction band, whose electrons may hold the barrier up", "the search could add or remove atoms at the chemical potentials given, as if from a reservoir, and the interface energy includes what that gained; had the two crystals been their only source, with pure elements left over or the alloy's proportions shifted, the same cells would give 0.61 J/m², or less if those elements reacted in turn", "along (001) this ordered alloy is a stack of pure planes, and the search tried only three of each face's four endings, so which parent compound's layer meets the contact, and a surplus of up to a plane, may come from that limit or from only a slight preference"]}, "run_times": ["structure search with the learned potential PET-MAD, 4 runs (69 to 159 atoms): 338 to 712 s each on 16 vCPUs (AMD EPYC, Intel Xeon).", "r²SCAN relaxation in our DFT code, 4 runs (69 to 159 atoms): 95 to 914 s each on 16 vCPUs (AMD EPYC, Intel Xeon).", "r²SCAN single point in our DFT code (159 atoms): 782 s on 60 vCPUs (AMD EPYC).", "r²SCAN single point in our DFT code, 2 runs (69 to 108 atoms): 106 to 584 s each on 16 vCPUs (AMD EPYC, Intel Xeon).", "r²SCAN single point in our DFT code (130 atoms): 158 s on 60 vCPUs (Intel Xeon)."]}